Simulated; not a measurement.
{"property": "capture of carriers at a defect's level", "host": "wurtzite AlN", "formula": "AlN", "space_group": "P6_3mc", "defect": "O on a site of N next to an interstitial N", "symbol": "O_N–N_i", "level": "(+2/+1)", "method": "Every value is calculated by DFT, and not measured, in our plane-wave PAW DFT code. Each is under its method's name: the screened hybrid HSE06; DD-r²SCAN, which is r²SCAN with a share of 1/ε∞ = 0.236 of unscreened exact exchange; the middle-range hybrid HISS; or plain r²SCAN, whose gap is too narrow. The cell has 160 sites, on r²SCAN's lattice, with one mean-value k-point and smooth cutoffs centred on 510 eV (HSE06 and HISS) and 540 eV (DD-r²SCAN and r²SCAN). Each charge's start came from a search of many sites, shapes and spins in r²SCAN and HSE06, on an earlier build, or from further HSE06 relaxations that bettered it. HSE06 relaxed those starts. To find two states that a downhill path joins, one charge's structure is then given the other charge and relaxed. Each method relaxed both states at those spins, and followed each along the line through the minima, with closed shells kept unpolarised. Lower electronic states were searched for at both minima's structures, and not at the other points. The points take a looser SCF tolerance than the default, which moved a test's energy by under 0.2 meV. Where the carrier leaves its orbital on the defect, the difference of the two curves is extended as a straight line. Levels have Kumagai and Oba's correction (Phys. Rev. B 89, 195205), and count from that method's own band edges. The ions beyond the cell are added, as a second vibration that a point charge displaces, to the relaxation energies, Huang–Rhys factors, light, barriers and cross-sections. Cross-sections follow Alkauskas, Yan and Van de Walle (Phys. Rev. B 90, 075202), on each method's anharmonic curves. All take HSE06's electron–phonon coupling with the bands within 26 meV of the edge, uncorrected for the cell's charge, and a point charge's Sommerfeld factor at HSE06's harmonic mean mass. That analysis is by our own code. There is no spin–orbit coupling, dispersion term, vibrational entropy or narrowing of the gap by vibrations.", "lab_check": {"result": "This kind missed most of the marks that were set before it was compared with measurements. Only its levels passed. The figures are HSE06's, mostly for Si, Ge and GaN, and no gate oxide or silicon nitride was checked.", "levels": "Passed in HSE06 and DD-r²SCAN, and missed in the other two. 55 of 57 were found, and missed by 0.13 eV on average (10% of the gap), and by up to 0.67. DD-r²SCAN's missed by 0.13, HISS's by 0.18 and r²SCAN's by 0.28. Differences within a host missed by 0.14 eV, which is 90% of their mean size, though those over 0.2 eV had the right sign in 93% of pairs. The only three in oxides (Ga₂O₃ and ZnO) were all about 0.4 eV too shallow (34 to 71% of their depth). HSE06's gaps of GaN and AlN are 8% too narrow, and the other hybrids' 5 to 16% too wide. Oxides' gaps may be further off.", "relaxation_energies": "Missed. 20 were too large by 0.17 eV on average (53% of the measured mean), as an offset and not a factor, and the other hybrids' were larger still. In GaN about 0.07 eV of that comes from how the measured ones are defined. Changes within a host were good to 28%, and those over 0.1 eV had the right sign in 96% of pairs. Ten phonon energies were 37% too low, largely as they leave out the ions beyond the cell.", "light": "Missed. All 16 energies were too low, by 0.45 eV on average (17%; DD-r²SCAN's missed by 12% and HISS's by 11%) and by up to 1.3 in ZnO, though changes over 0.2 eV within a host all had the right sign. Ten widths in GaN were within 11% on average, but their order was unreliable.", "cross_sections": "Missed badly. 30 of 44 got a value. The 16 that release under three times their relaxation energy were off by a median factor of 10, and by up to 10⁵. The other 14 were off by a median factor of about 6,000, and by up to 10¹⁰ or more, nearly all too low, as were all 7 at attractive centres.", "barriers": "Missed. The cross-sections' own had a value for only 11, which missed by 0.02 eV on average, or as much as their size. Of the 16 classical barriers on the curves, 8 were under 0.1 eV, and the rest were 0.12 to 2.3 eV. So a high barrier or a small cross-section here doesn't show that the real capture is slow."}, "known_error": "A random sample, of 69 levels of 25 defects, was repeated in HSE06 in a cell about twice as large, at one k-point. In gaps over 2 eV the levels moved by 0.3% of the gap on average, the relaxation energies by 1.5% of their mean and the barriers by 5% of theirs. In narrower gaps those were 1.3%, 7% and 27%, the last mostly in a few cases. Cross-sections typically moved under twofold, but at worst by over 10⁵ (in Ge). By the later, fuller set of those repeats, about one in nine distances between the minima, and one in seven Huang–Rhys factors, moved by 10% or more. Searching 26 crossings in all coordinates changed their barriers by about 20% of their mean, and lowered 5 by over 0.1 eV. In a small cell, VASP's HSE06 repeated 172 sums of the two relaxation energies to 0.3% of their mean in the wider gaps, and to 0.5% in the narrower. In one more it ended in another electronic state, and was 55% higher. A barrier that rests on an extended curve is rough. Searching 61 defects again, with three times the random moves, found a lower state at 7 of their 183 stable charges (4%).", "definitions": "Q is the mass-weighted distance along the straight line from the higher charge's minimum (x = 0) to the lower's (x = 1). A charge's relaxation energy is its energy at the other's structure above its own minimum. Its phonon energy is from the cell's curvature along Q about that minimum, and its Huang–Rhys factor counts the phonons in its relaxation. A barrier on the curves is the least classical energy at which the two states meet, with the carrier at its band's edge. Tunnelling or a crossing off the line can make a real activation energy far lower, and a repulsive centre's field adds to it. Marcus's is (released − λ)²/4λ, for the mean relaxation energy λ, where the two are within twofold. A capture is inverted if it releases more than the final charge's relaxation energy. Light's energies are vertical ones, between the level and that band's edge. They're given where they lie in the gap and both charges keep the carrier on the defect, and don't show that it glows. A width is at half height, for a Gaussian. It takes one vibration along the line for all those in the cell, and so is narrower than they would give wherever soft and stiff ones both take part. A cross-section is for direct capture by many phonons alone, into one final structure, and is the coefficient over √(3kT/m), with the density-of-states mass. It leaves out capture through excited or hydrogen-like states, other vibrations, Auger capture and light, so a real one can be far larger. The carrier is taken to be in its band, though many oxides trap holes by themselves. A host's atom between the sites, with an empty site beside it, has sometimes just swung aside by about 1 Å, with its bonds whole. A small v is a vacancy.", "notes_with_values_in_HSE06_unless_they_name_another_method": ["Some of these results are doubtful; see the notes after them."], "band_gap_eV": {"HSE06": 5.59, "DD-r²SCAN": 6.65, "HISS": 6.62, "r²SCAN": 4.91}, "level_above_valence_band_eV": {"HSE06": 1.6, "DD-r²SCAN": 2.13, "HISS": 2.05, "r²SCAN": 1.08}, "distance_between_the_minima_u½Å": {"HSE06": 2.47, "DD-r²SCAN": 2.51, "HISS": 2.48, "r²SCAN": 2.48}, "longest_move_of_an_atom_Å": {"HSE06": 0.37, "DD-r²SCAN": 0.37, "HISS": 0.37, "r²SCAN": 0.37}, "part_of_each_relaxation_energy_from_ions_beyond_the_cell_eV": 0.2, "states": [{"charge": 2, "net_spin_μB": 2, "structure_in_HSE06": "One O lies on a 4-fold site of N, with 4 Al at 1.89 to 1.96 Å. One N lies 0.74 Å from a 4-fold site of N, with 1 N at 1.26 Å and 2 Al at 1.90 to 1.92 Å. Those two atoms are 2.53 Å apart. Of the host's other atoms, these have drawn apart: Al–N from 1.89 to 2.54 Å and N–Al from 1.90 to 2.69 Å.", "relaxation_energy_eV": {"HSE06": 1.3, "DD-r²SCAN": 1.41, "HISS": 1.48, "r²SCAN": 1.18}, "phonon_energy_meV": {"HSE06": 39, "DD-r²SCAN": 40, "HISS": 41, "r²SCAN": 38}, "Huang_Rhys_factor": {"HSE06": 30.0, "DD-r²SCAN": 32.0, "HISS": 33.0, "r²SCAN": 28.0}}, {"charge": 1, "net_spin_μB": 1, "structure_in_HSE06": "One O lies on a 4-fold site of N, with 4 Al at 1.86 to 1.96 Å and 1 N at 2.39 Å. One N lies 0.94 Å from a 4-fold site of N, with 1 N at 1.37 Å and 2 Al at 1.80 to 1.87 Å. Those two atoms are 2.39 Å apart. Of the host's other atoms, these have drawn apart: N–Al from 1.90 to 2.86 Å.", "relaxation_energy_eV": {"HSE06": 1.29, "DD-r²SCAN": 1.34, "HISS": 1.36, "r²SCAN": 1.24}, "phonon_energy_meV": {"HSE06": 54, "DD-r²SCAN": 56, "HISS": 56, "r²SCAN": 53}, "Huang_Rhys_factor": {"HSE06": 22.0, "DD-r²SCAN": 22.0, "HISS": 22.0, "r²SCAN": 21.0}}], "electron_capture": {"reaction": "O_N–N_i(+2) + e⁻ → O_N–N_i(+1)", "centre": "attractive", "energy_released_eV": {"HSE06": 3.99, "DD-r²SCAN": 4.52, "HISS": 4.57, "r²SCAN": 3.83}, "barrier_on_the_curves_eV": {"HSE06": "not found, as the level stops moving", "DD-r²SCAN": "not found, as the level stops moving", "HISS": "not found, as the level stops moving", "r²SCAN": "not found, as the level stops moving"}, "Marcus's_barrier_eV": {"HSE06": 1.4, "DD-r²SCAN": 1.79, "HISS": 1.75, "r²SCAN": 1.41}, "emitted_light_eV": {"HSE06": 2.7, "DD-r²SCAN": 3.17, "HISS": 3.21, "r²SCAN": 2.58}, "its_width_at_0_K_eV": {"HSE06": 0.48, "DD-r²SCAN": 0.49, "HISS": 0.49, "r²SCAN": 0.48}, "absorbed_light_that_frees_the_carrier_eV": {"HSE06": 5.29, "DD-r²SCAN": 5.93, "HISS": 6.05}, "no_cross_section": "The curves give none."}, "hole_capture": {"reaction": "O_N–N_i(+1) + h⁺ → O_N–N_i(+2)", "centre": "repulsive", "energy_released_eV": {"HSE06": 1.6, "DD-r²SCAN": 2.13, "HISS": 2.05, "r²SCAN": 1.08}, "barrier_on_the_curves_eV": {"HSE06": 0.03, "HISS": 0.09, "r²SCAN": 0.0}, "Marcus's_barrier_eV": {"HSE06": 0.02, "DD-r²SCAN": 0.1, "HISS": 0.07, "r²SCAN": 0.0}, "emitted_light_eV": {"HSE06": 0.3, "DD-r²SCAN": 0.72, "HISS": 0.57}, "absorbed_light_that_frees_the_carrier_eV": {"HSE06": 2.89, "DD-r²SCAN": 3.48, "HISS": 3.41, "r²SCAN": 2.32}, "doubts_on_the_cross_section": "In HSE06 and HISS the curves cross close to the minimum at which the coupling was taken, where a coupling that is linear in the move vanishes, so the cross-section may be off tenfold or more, mostly by being too small.", "direct_multiphonon_cross_section_at_300_K_cm²": {"HSE06": 1e-19, "DD-r²SCAN": 2.3e-20, "HISS": 5.7e-20}, "its_range_among_the_hybrids_in_decades": 0.6, "in_HSE06": {"coupling_eV_per_u½Å": 0.035, "coupling_taken_at": "O_N–N_i(+1)", "Sommerfeld_factor_at_300_K": 0.0011, "coefficient_at_300_K_cm³_per_s": 9.3e-13, "cross_section_cm²": {"150 K": 1.1e-20, "450 K": 2.9e-19}, "its_activation_energy_near_300_K_eV": 0.07}}, "agreement_between_methods": {"the_level_lies": {"in the gap's lower half": "HSE06, DD-r²SCAN, HISS and r²SCAN"}, "the_electron's_capture_is": {"inverted": "HSE06, DD-r²SCAN, HISS and r²SCAN"}, "the_hole's_capture_is": {"inverted": "HSE06, DD-r²SCAN and HISS", "not inverted": "r²SCAN"}, "range_of_λ_among_the_hybrids_as_percent_of_its_mean": 9}, "atoms_in_HSE06": {"orbital_that_takes_the_carrier": "By Löwdin's projections at x = 0.5 and one k-point, which can make like atoms differ, it has 47% on N2 (mostly p) and 27% on N1 (mostly p), and 2% on the half of the atoms that is furthest from the defect.", "bonds_and_near_distances_that_change_most_Å_from_+2_to_+1": ["Al3–N2 2.543 → 2.000", "N2–N1 1.264 → 1.367", "N1–Al1 1.904 → 1.802", "O1–Al1 1.894 → 1.962", "Al3–N3 1.840 → 1.895", "Al2–O1 1.918 → 1.863"], "columns": "atom | place at x = 0, in Å from the defect's middle | move to x = 1, in Å | moments at x = 0 and 1, in μB | Bader charges likewise", "nearest_atoms": ["O1 | 0.60 -0.34 -1.06 | 0.02 -0.01 -0.07 | 0.01 0.01 | -1.78 -1.77", "N1 | -0.60 0.34 1.06 | 0.06 -0.03 -0.21 | 0.76 0.55 | -0.91 -1.09", "N2 | -1.44 0.84 1.87 | 0.28 -0.17 0.16 | 0.73 0.19 | -0.95 -1.50", "Al1 | -1.02 0.59 -0.77 | -0.04 0.02 -0.06 | 0.06 0.04 | 2.50 2.50", "Al2 | 0.57 -0.33 -2.98 | 0.00 0.00 -0.01 | 0.00 0.00 | 2.50 2.50", "Al3 | 0.74 -0.43 2.20 | -0.17 0.10 0.02 | 0.05 0.02 | 2.48 2.50", "Al4 | 2.14 0.63 -0.33 | -0.05 -0.01 0.04 | 0.01 0.01 | 2.49 2.49", "Al5 | 0.53 -2.17 -0.34 | -0.02 0.05 0.04 | 0.01 0.01 | 2.49 2.49", "N3 | 0.55 -2.14 1.55 | -0.02 0.03 0.04 | 0.03 0.01 | -2.46 -2.47", "N4 | 0.49 -0.28 4.04 | 0.06 -0.03 0.08 | 0.00 0.00 | -2.47 -2.48"]}, "curves_in_HSE06": {"columns": "x | Q in u½Å | the cell's energy in eV above its own minimum, of O_N–N_i(+2) | of O_N–N_i(+1). Brackets mark a point that the curve leaves out, as one charge's electrons are changing their state there or before it, and a dash one that wasn't obtained.", "points": ["-1.38 | -3.40 | 2.609 | (4.589)", "-1.05 | -2.58 | 1.423 | 3.316", "-0.72 | -1.77 | 0.628 | 2.387", "-0.37 | -0.90 | 0.152 | 1.667", "0.00 | 0.00 | 0.000 | 1.086", "0.25 | 0.62 | 0.066 | 0.721", "0.50 | 1.23 | 0.264 | 0.380", "0.75 | 1.85 | 0.603 | 0.112", "1.00 | 2.47 | 1.102 | 0.000", "1.29 | 3.18 | 1.943 | 0.218", "1.47 | 3.62 | 2.655 | 0.640", "1.66 | 4.09 | (3.681) | 1.452", "1.83 | 4.52 | – | 2.666"]}, "host_crystal": {"primitive_cell_Å": ["3.1071 0.0000 0.0000", "-1.5536 2.6908 0.0000", "0.0000 0.0000 4.9789"], "supercell_matrix": [[-4, 0, 0], [1, -2, 2], [2, 5, 0]], "nearest_image_Å": 12.4, "means_over_directions_in_r²SCAN": {"optical_permittivity": 4.24, "static_permittivity": 8.23, "mean_longitudinal_optical_phonon_meV": 113}, "masses_of_one_band_and_valley_in_HSE06": {"electron": {"density_of_states": 0.3, "harmonic_mean": 0.3}, "hole": {"density_of_states": 1.6, "harmonic_mean": 0.64}}}, "notes_on_the_results": {"notes_with_values_in_HSE06_unless_they_name_another_method": ["This O_N–N_i(+1) lies 0.11 eV above the lowest that was found at that charge, and so is metastable. The level between the two charges' lowest states is at 1.49 eV from the valence band's edge.", "In the search for starts this pair at +2 lay above its separated parts at every Fermi level, so there it isn't bound, and would last only while they can't move.", "In HSE06, DD-r²SCAN, HISS and r²SCAN the level stops moving along the line before it reaches the conduction band. An excited state, which an extended curve may follow, or other motions could still take it there, so this doesn't show that electrons are captured slowly."]}, "run_times": ["HSE06 relaxation and search for lower electronic states in our DFT code, 4 runs (161 atoms): 17 to 55 s each on one H100.", "HSE06 in our DFT code: both charges' relaxations, the points of both curves, and the searches for lower electronic states (161 atoms): 205 s on one H100.", "HSE06 relaxation of the perfect supercell, and band edges in the primitive cell, in our DFT code (160 atoms): 10 s on one H200.", "HSE06 electron–phonon couplings with the band edges in our DFT code (161 atoms): 65 s on one H100.", "DD-r²SCAN in our DFT code: both charges' relaxations, the points of both curves, and the searches for lower electronic states (161 atoms): 288 s on one H100.", "DD-r²SCAN relaxation of the perfect supercell, and band edges in the primitive cell, in our DFT code (160 atoms): 15 s on one H200.", "HISS in our DFT code: both charges' relaxations, the points of both curves, and the searches for lower electronic states (161 atoms): 441 s on one H100.", "HISS relaxation of the perfect supercell, and band edges in the primitive cell, in our DFT code (160 atoms): 26 s on one H200.", "r²SCAN in our DFT code: both charges' relaxations, the points of both curves, and the searches for lower electronic states (161 atoms): 892 s on 32 vCPUs (AMD EPYC 9755).", "r²SCAN relaxation of the perfect supercell, and band edges in the primitive cell, in our DFT code (160 atoms): 20 s on one H200."]}